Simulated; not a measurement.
{"formula": "NaYTiO4", "space_group": "Pbcm", "property": "Seebeck coefficient against doping and temperature", "of": {"carriers": "electrons"}, "method": {"name": "Boltzmann equation at a constant relaxation time, on HSE06's bands with spin–orbit coupling, as our own script fitted them to its levels and r²SCAN's", "program": "The DFT code and BoltzTraP2 26.3.1", "known_error": "In our only tests with gaps over 1 eV in r²SCAN, on three oxides and TiCoSb, whose gaps reach 2.2 eV, it fell short of all 14 measured coefficients, typically by a third. Our checks add no k-points between the lines that a note describes, so a value can occasionally be off by several times what they show, above all where many bands cross near an edge, as in a supercell."}, "notes": ["Each mass is that of one parabolic band with as many electrons and the same conductivity or Seebeck coefficient.", "While one sign of carrier conducts, the coefficient depends on how the relaxation time changes with energy, and not on its length. The second set of values has scattering in proportion to the density of states, which in doped crystals missed measurements by more, nearly always falling short, and sometimes had the wrong sign.", "The highest power factor is sought among the dopings of 10¹⁷ to 10²¹ per cm³ that give the coefficient the carriers' own sign, and leave the Fermi level within 0.5 eV of the gap.", "Doping only moves the Fermi level in the static crystal's bands, which is crude at 10²¹ per cm³. Phonon drag and polarons are left out, and whether the crystal can be so doped or so heated isn't calculated.", "The remaining notes are on the crystal's structure and ground state.", "The gap in r²SCAN is typically 20 to 30% too narrow, by our tests."], "caution": "Some of these results are doubtful; see the notes after them.", "values": {"net_doping_per_cm3": [1e+18, 1e+19, 1e+20, 1e+21], "seebeck_coefficient_microvolt_per_K": {"300 K": [-562, -364, -170, -28], "600 K": [-626, -428, -231, -56], "900 K": [-662, -464, -266, -81]}, "seebeck_coefficient_with_scattering_by_density_of_states_microvolt_per_K": {"300 K": [-543, -346, -160, -23], "600 K": [-615, -417, -221, -47], "900 K": [-651, -452, -255, -68]}, "seebeck_coefficient_by_axis_microvolt_per_K": {"a": {"300 K": [null, null, null, null], "600 K": [null, null, null, null], "900 K": [null, null, null, null]}, "b": {"300 K": [-562, -364, -170, -28], "600 K": [-626, -428, -230, -56], "900 K": [-662, -464, -266, -81]}, "c": {"300 K": [-563, -365, -171, -28], "600 K": [-627, -428, -231, -56], "900 K": [-663, -464, -266, -81]}}, "conductivity_over_relaxation_time_1e18_per_ohm_m_s": {"300 K": [0.032, 0.32, 3.2, 28], "600 K": [0.031, 0.31, 3.1, 27], "900 K": [0.03, 0.3, 2.9, 26]}, "conductivity_over_relaxation_time_by_axis_1e18_per_ohm_m_s": {"a": {"300 K": [null, null, null, null], "600 K": [null, null, null, null], "900 K": [null, null, null, null]}, "b": {"300 K": [0.047, 0.47, 4.6, 40], "600 K": [0.045, 0.45, 4.5, 40], "900 K": [0.043, 0.43, 4.3, 39]}, "c": {"300 K": [0.049, 0.49, 4.9, 43], "600 K": [0.048, 0.48, 4.7, 42], "900 K": [0.046, 0.46, 4.5, 41]}}, "fermi_level_above_the_conduction_band_bottom_eV": {"300 K": [-0.11, -0.05, 0.02, 0.25], "600 K": [-0.27, -0.15, -0.01, 0.25], "900 K": [-0.44, -0.26, -0.07, 0.24]}, "conductivity_mass_in_electron_masses": {"300 K": [0.88, 0.88, 0.89, 1.0], "600 K": [0.91, 0.91, 0.92, 1.0], "900 K": [0.95, 0.95, 0.96, 1.1]}, "seebeck_mass_in_electron_masses": {"300 K": [1.7, 1.7, 1.6, 0.94], "600 K": [1.4, 1.4, 1.3, 0.95], "900 K": [1.2, 1.2, 1.2, 0.94]}, "highest_power_factor_over_relaxation_time_1e10_W_per_m_K2_s": {"300 K": 9.2, "600 K": 18, "900 K": 26}, "doping_at_that_power_factor_per_cm3": {"300 K": 1e+20, "600 K": 2e+20, "900 K": 3e+20}, "seebeck_coefficient_at_that_power_factor_microvolt_per_K": {"300 K": -164, "600 K": -169, "900 K": -172}, "gap_of_these_bands_eV": 4.15}, "structure": {"cell": {"a": 12.363, "b": 5.375, "c": 5.243}, "sites": [["Na", "4d", 0.0865, 0.0033, 0.25], ["Y", "4d", 0.3937, 0.0248, 0.25], ["Ti", "4d", 0.2366, 0.5089, 0.25], ["O", "4c", 0.2566, 0.25, 0], ["O", "4c", 0.7113, 0.25, 0], ["O", "4d", 0.0969, 0.5482, 0.25], ["O", "4d", 0.4355, 0.4305, 0.25]], "relaxed_in": "r²SCAN", "starting_structure": "a calculated one from the Materials Project"}, "ground_state": {"method": "r²SCAN", "program": "dft", "energy_above_hull_meV_per_atom": 21, "magnetic_order": "none"}, "notes_on_the_results": {"notes": ["The bands are r²SCAN's, corrected by a fit to HSE06's own levels at 36 k-points. Near the edges the fit misses a point that is left out of it by about 8 meV, on average.", "The bands have a gap of 4.15 eV, against a gap of 2.96 eV in r²SCAN with spin–orbit coupling.", "The sums count the calculated bands' states within 1.2 eV of the band edges, with BoltzTraP2's limit on the Fermi function's argument (fd._FD_XMAX) set to 60. For the second set, our script finds the mean squared velocity at each energy in bins of 0.005 meV, on up to eight randomly shifted k-meshes.", "BoltzTraP2 interpolated the bands from 414 k-points that symmetry leaves distinct, and misses further points near the edges by about 1 meV. The crystal's lattice planes lie up to 12.4 Å apart, so each k-point near a band edge was put on a line of 16 across the zone, at right angles to those planes. As a check, the sums were repeated with lines of half as many, and with a Fourier series that is smoother from one line to the next, each time with other random shifts. That changes the given tables of Seebeck coefficients and conductivities by 2% or less, with a coefficient's size taken as at least 86 μV/K and at most 500. The values along an axis are null wherever it conducts under 2% as well as the best, since the fit's errors of a few meV can exceed the bands' own dispersion along it.", "The values without an axis are for grains of all orientations side by side. It can conduct under 5% as well along a as it does at best, so the coefficient there is of little use."]}, "run_times": {"this_property": ["r²SCAN+SOC single point with band energies, 5 runs (28 atoms, 36 k-points): from 25 s (bands at 4 k-points) to 73 s (bands at 27 k-points) on 16 vCPUs (Intel Xeon), summing to 4.2 min.", "Gaussian-process model of a hybrid's correction to the bands, 3 runs: 1 to 2 s each on 4 vCPUs (AMD EPYC), summing to 4 s.", "HSE06+SOC single point with band energies, 4 runs (28 atoms, 12 k-points, light settings): from 85 s to 2.6 min (both of those: bands at 6 k-points) on 32 vCPUs (Intel Xeon), summing to 8.1 min.", "r²SCAN+SOC single point with band energies, 5 runs (28 atoms, 36 k-points): from 87 s to 2.6 min (both of those: bands at 61 k-points) on 16 vCPUs (Intel Xeon), summing to 9.4 min.", "BoltzTraP2, band interpolation and Boltzmann transport, 3 runs (28 atoms, 17 bands): from 29 s to 40 s (both of those: 414 irreducible k-points) on 4 vCPUs (AMD EPYC), summing to 99 s.", "Together these used 8.1 vCPU-hours."]}}